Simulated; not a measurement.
{"property": "capture of carriers at a defect's level", "host": "monoclinic ZrO₂", "formula": "ZrO2", "space_group": "P2_1/c", "defect": "Y on a site of Zr", "symbol": "Y_Zr", "level": "(+1/0)", "method": "Every value is calculated by DFT, and not measured, in our plane-wave PAW DFT code. Each is under its method's name: the screened hybrid HSE06; DD-r²SCAN, which is r²SCAN with a share of 1/ε∞ = 0.206 of unscreened exact exchange; the middle-range hybrid HISS; or plain r²SCAN, whose gap is too narrow. The cell has 144 sites, on r²SCAN's lattice, with one mean-value k-point and smooth cutoffs centred on 510 eV (HSE06 and HISS) and 540 eV (DD-r²SCAN and r²SCAN). Each charge's start came from a search of many sites, shapes and spins in r²SCAN and HSE06, on an earlier build. HSE06 relaxed those starts. To find two states that a downhill path joins, one charge's structure is then given the other charge and relaxed. Each method relaxed both states at those spins, and followed each along the line through the minima, with closed shells kept unpolarised. Lower electronic states were searched for at both minima's structures, and not at the other points. The points take a looser SCF tolerance than the default, which moved a test's energy by under 0.2 meV. Where the carrier leaves its orbital on the defect, the difference of the two curves is extended as a straight line. Levels have Kumagai and Oba's correction (Phys. Rev. B 89, 195205), and count from that method's own band edges. The ions beyond the cell are added, as a second vibration that a point charge displaces, to the relaxation energies, Huang–Rhys factors, light, barriers and cross-sections. Cross-sections follow Alkauskas, Yan and Van de Walle (Phys. Rev. B 90, 075202), on each method's anharmonic curves. All take HSE06's electron–phonon coupling with the bands within 26 meV of the edge, uncorrected for the cell's charge, and a point charge's Sommerfeld factor at HSE06's harmonic mean mass. That analysis is by our own code. There is no spin–orbit coupling, dispersion term, vibrational entropy or narrowing of the gap by vibrations.", "lab_check": {"result": "This kind missed most of the marks that were set before it was compared with measurements. Only its levels passed. The figures are HSE06's, mostly for Si, Ge and GaN, and no gate oxide or silicon nitride was checked.", "levels": "Passed in HSE06 and DD-r²SCAN, and missed in the other two. 55 of 57 were found, and missed by 0.13 eV on average (10% of the gap), and by up to 0.67. DD-r²SCAN's missed by 0.13, HISS's by 0.18 and r²SCAN's by 0.28. Differences within a host missed by 0.14 eV, which is 90% of their mean size, though those over 0.2 eV had the right sign in 93% of pairs. The only three in oxides (Ga₂O₃ and ZnO) were all about 0.4 eV too shallow (34 to 71% of their depth). HSE06's gaps of GaN and AlN are 8% too narrow, and the other hybrids' 5 to 16% too wide. Oxides' gaps may be further off.", "relaxation_energies": "Missed. 20 were too large by 0.17 eV on average (53% of the measured mean), as an offset and not a factor, and the other hybrids' were larger still. In GaN about 0.07 eV of that comes from how the measured ones are defined. Changes within a host were good to 28%, and those over 0.1 eV had the right sign in 96% of pairs. Ten phonon energies were 37% too low, largely as they leave out the ions beyond the cell.", "light": "Missed. All 16 energies were too low, by 0.45 eV on average (17%; DD-r²SCAN's missed by 12% and HISS's by 11%) and by up to 1.3 in ZnO, though changes over 0.2 eV within a host all had the right sign. Ten widths in GaN were within 11% on average, but their order was unreliable.", "cross_sections": "Missed badly. 30 of 44 got a value. The 16 that release under three times their relaxation energy were off by a median factor of 10, and by up to 10⁵. The other 14 were off by a median factor of about 6,000, and by up to 10¹⁰ or more, nearly all too low, as were all 7 at attractive centres.", "barriers": "Missed. The cross-sections' own had a value for only 11, which missed by 0.02 eV on average, or as much as their size. Of the 16 classical barriers on the curves, 8 were under 0.1 eV, and the rest were 0.12 to 2.3 eV. So a high barrier or a small cross-section here doesn't show that the real capture is slow."}, "known_error": "A random sample, of 69 levels of 25 defects, was repeated in HSE06 in a cell about twice as large, at one k-point. In gaps over 2 eV the levels moved by 0.3% of the gap on average, the relaxation energies by 1.5% of their mean and the barriers by 5% of theirs. In narrower gaps those were 1.3%, 7% and 27%, the last mostly in a few cases. Cross-sections typically moved under twofold, but at worst by over 10⁵ (in Ge). By the later, fuller set of those repeats, about one in nine distances between the minima, and one in seven Huang–Rhys factors, moved by 10% or more. Searching 26 crossings in all coordinates changed their barriers by about 20% of their mean, and lowered 5 by over 0.1 eV. In a small cell, VASP's HSE06 repeated 172 sums of the two relaxation energies to 0.3% of their mean in the wider gaps, and to 0.5% in the narrower. In one more it ended in another electronic state, and was 55% higher. A barrier that rests on an extended curve is rough. Searching 61 defects again, with three times the random moves, found a lower state at 7 of their 183 stable charges (4%).", "definitions": "Q is the mass-weighted distance along the straight line from the higher charge's minimum (x = 0) to the lower's (x = 1). A charge's relaxation energy is its energy at the other's structure above its own minimum. Its phonon energy is from the cell's curvature along Q about that minimum, and its Huang–Rhys factor counts the phonons in its relaxation. A barrier on the curves is the least classical energy at which the two states meet, with the carrier at its band's edge. Tunnelling or a crossing off the line can make a real activation energy far lower, and a repulsive centre's field adds to it. Marcus's is (released − λ)²/4λ, for the mean relaxation energy λ, where the two are within twofold. A capture is inverted if it releases more than the final charge's relaxation energy. Light's energies are vertical ones, between the level and that band's edge. They're given where they lie in the gap and both charges keep the carrier on the defect, and don't show that it glows. A width is at half height, for a Gaussian. It takes one vibration along the line for all those in the cell, and so is narrower than they would give wherever soft and stiff ones both take part. A cross-section is for direct capture by many phonons alone, into one final structure, and is the coefficient over √(3kT/m), with the density-of-states mass. It leaves out capture through excited or hydrogen-like states, other vibrations, Auger capture and light, so a real one can be far larger. The carrier is taken to be in its band, though many oxides trap holes by themselves. A host's atom between the sites, with an empty site beside it, has sometimes just swung aside by about 1 Å, with its bonds whole. A small v is a vacancy.", "notes_with_values_in_HSE06_unless_they_name_another_method": ["In this host HSE06 traps a hole with no defect, about 0.18 eV from its band's edge. So a defect binds one only by as much as its level is deeper than that.", "Some of these results are doubtful; see the notes after them."], "band_gap_eV": {"HSE06": 5.29, "DD-r²SCAN": 6.01, "HISS": 6.14, "r²SCAN": 4.15}, "level_above_valence_band_eV": {"HSE06": 0.44, "DD-r²SCAN": 0.83, "HISS": 0.91}, "distance_between_the_minima_u½Å": {"HSE06": 2.75, "DD-r²SCAN": 4.45, "HISS": 4.79}, "longest_move_of_an_atom_Å": {"HSE06": 0.18, "DD-r²SCAN": 0.35, "HISS": 0.35}, "part_of_each_relaxation_energy_from_ions_beyond_the_cell_eV": 0.27, "states": [{"charge": 1, "net_spin_μB": 2, "structure_in_HSE06": "One Y lies on a 7-fold site of Zr, with 7 O at 2.17 to 2.37 Å.", "relaxation_is_a_rough_one_from_an_extended_curve_in": "HSE06 and DD-r²SCAN", "relaxation_energy_eV": {"HSE06": 1.09, "DD-r²SCAN": 1.07}, "phonon_energy_meV": {"HSE06": 31, "DD-r²SCAN": 27}, "Huang_Rhys_factor": {"HSE06": 30.0, "DD-r²SCAN": 32.0}}, {"charge": 0, "net_spin_μB": 1, "structure_in_HSE06": "One Y lies on a 7-fold site of Zr, with 7 O at 2.18 to 2.34 Å.", "relaxation_energy_eV": {"HSE06": 1.29, "DD-r²SCAN": 1.32, "HISS": 1.52}, "phonon_energy_meV": {"HSE06": 36, "DD-r²SCAN": 29}, "Huang_Rhys_factor": {"HSE06": 32.0, "DD-r²SCAN": 39.0}}], "electron_capture": {"reaction": "Y_Zr(+1) + e⁻ → Y_Zr(0)", "centre": "attractive", "energy_released_eV": {"HSE06": 4.85, "DD-r²SCAN": 5.18, "HISS": 5.22}, "barrier_rests_on_an_extended_curve_in": "HSE06 and DD-r²SCAN", "barrier_on_the_curves_eV": {"HSE06": "over 2.5", "DD-r²SCAN": "over 2.5"}, "Marcus's_barrier_eV": {"HSE06": "over 2.5", "DD-r²SCAN": "over 2.5"}, "emitted_light_eV": {"HSE06": 3.55, "DD-r²SCAN": 3.85, "HISS": 3.7}, "its_width_at_0_K_eV": {"HSE06": 0.54}, "doubts_on_the_cross_section": "In HSE06 the capture releases over three times its relaxation energy, where one vibration gives far too little, and other routes usually take over. The coupling along the line is very weak, as it is where symmetry forbids it, so other vibrations, or a band just past the edge, may carry the capture. An attractive centre often captures much faster through its hydrogen-like states.", "direct_multiphonon_cross_section_at_300_K_cm²": {"HSE06": "under 1e-24"}, "in_HSE06": {"coupling_eV_per_u½Å": 0.0031, "coupling_taken_at": "Y_Zr(+1)", "Sommerfeld_factor_at_300_K": 9.7}}, "hole_capture": {"reaction": "Y_Zr(0) + h⁺ → Y_Zr(+1)", "centre": "neutral", "energy_released_eV": {"HSE06": 0.44, "DD-r²SCAN": 0.83, "HISS": 0.91}, "barrier_rests_on_an_extended_curve_in": "HSE06 and DD-r²SCAN", "barrier_on_the_curves_eV": {"DD-r²SCAN": 0.02}, "Marcus's_barrier_eV": {"HSE06": 0.12, "DD-r²SCAN": 0.03}, "absorbed_light_that_frees_the_carrier_eV": {"HSE06": 1.74, "DD-r²SCAN": 2.16, "HISS": 2.43}, "direct_multiphonon_cross_section_at_300_K_cm²": {"HSE06": 1.3e-15}, "in_HSE06": {"coupling_eV_per_u½Å": 0.048, "coupling_taken_at": "Y_Zr(+1)", "Sommerfeld_factor_at_300_K": 1.0, "coefficient_at_300_K_cm³_per_s": 8e-09, "cross_section_cm²": {"150 K": 4.5e-16, "450 K": 2.2e-15}, "its_activation_energy_near_300_K_eV": 0.04}}, "agreement_between_methods": {"the_level_lies": {"in the gap's lower half": "HSE06, DD-r²SCAN and HISS"}, "the_lower_barrier_on_the_curves_is": {"the hole's": "HSE06 and DD-r²SCAN"}, "the_electron's_capture_is": {"inverted": "HSE06 and DD-r²SCAN"}, "the_hole's_capture_is": {"not inverted": "HSE06 and DD-r²SCAN"}, "range_of_λ_among_the_hybrids_as_percent_of_its_mean": 0}, "atoms_in_HSE06": {"orbital_that_takes_the_carrier": "By Löwdin's projections at x = 0.5 and one k-point, which can make like atoms differ, it has 57% on O7 (mostly p), 7% on O10 (mostly p), 7% on O8 (mostly p) and 5% on O1 (mostly p), and 6% on the half of the atoms that is furthest from the defect.", "bonds_and_near_distances_that_change_most_Å_from_+1_to_0": ["Zr2–O7 2.197 → 2.022", "Zr2–O12 2.140 → 2.286", "O7–O8 2.68 → 2.81", "O7–Zr1 2.177 → 2.049", "O9–Zr1 2.095 → 2.199", "O8–Zr3 2.403 → 2.312", "O7–Y1 2.366 → 2.275"], "columns": "atom | place at x = 0, in Å from the defect's middle | move to x = 1, in Å | moments at x = 0 and 1, in μB | Bader charges likewise", "nearest_atoms": ["Y1 | 0.00 0.00 0.00 | -0.01 0.04 0.04 | 0.01 0.01 | 2.27 2.27", "O1 | 1.29 1.59 -0.72 | 0.02 -0.01 -0.06 | 0.04 0.00 | -1.34 -1.35", "O2 | -0.72 -1.51 -1.45 | 0.00 0.01 0.01 | 0.00 0.00 | -1.40 -1.40", "O3 | 1.71 -1.33 0.66 | -0.04 -0.01 -0.03 | 0.44 0.49 | -1.09 -1.05", "O4 | -1.53 1.24 1.11 | -0.06 -0.01 -0.03 | 0.01 0.00 | -1.40 -1.40", "O5 | -1.14 1.15 -1.66 | 0.00 0.01 -0.01 | 0.00 0.00 | -1.40 -1.40", "O6 | -1.18 -1.56 1.27 | -0.01 -0.01 0.01 | 0.00 0.00 | -1.39 -1.38", "O7 | 0.96 0.84 1.99 | -0.08 -0.03 0.00 | 0.77 0.00 | -0.85 -1.34", "O8 | 1.22 -1.68 2.85 | 0.06 -0.15 0.00 | 0.52 0.40 | -1.04 -1.11", "Zr1 | 2.75 -0.37 2.27 | -0.16 0.08 0.01 | -0.01 -0.01 | 2.71 2.73", "Zr2 | -0.49 2.33 2.71 | 0.11 -0.09 -0.04 | 0.00 0.00 | 2.73 2.72", "O9 | 4.17 -1.51 1.24 | -0.06 0.03 0.00 | 0.00 0.00 | -1.38 -1.39", "O10 | 1.31 3.32 2.93 | 0.00 0.08 0.07 | 0.06 0.00 | -1.31 -1.34", "O11 | 0.36 1.55 4.53 | 0.01 0.03 0.05 | 0.02 0.00 | -1.33 -1.34", "O12 | -1.52 3.79 3.89 | 0.00 0.01 0.00 | 0.00 0.00 | -1.39 -1.39", "Zr3 | 2.11 -2.58 4.89 | 0.00 0.00 -0.02 | 0.01 0.01 | 2.73 2.73"]}, "curves_in_HSE06": {"columns": "x | Q in u½Å | the cell's energy in eV above its own minimum, of Y_Zr(+1) | of Y_Zr(0). Brackets mark a point that the curve leaves out, as one charge's electrons are changing their state there or before it, and a dash one that wasn't obtained.", "points": ["-1.66 | -4.56 | 2.606 | –", "-1.23 | -3.37 | 1.404 | –", "-0.81 | -2.23 | 0.605 | –", "-0.41 | -1.13 | 0.152 | (1.591)", "0.00 | 0.00 | 0.000 | 1.024", "0.25 | 0.69 | 0.053 | 0.596", "0.50 | 1.37 | 0.200 | 0.272", "0.75 | 2.06 | (0.388) | 0.070", "1.00 | 2.75 | (0.473) | 0.000", "1.36 | 3.73 | (0.622) | 0.151", "1.71 | 4.69 | (1.062) | 0.614", "2.05 | 5.65 | (1.836) | 1.416", "2.40 | 6.61 | (3.010) | 2.619"]}, "host_crystal": {"primitive_cell_Å": ["5.1534 0.0000 -0.0098", "0.0000 5.2249 0.0000", "-0.8617 0.0000 5.2606"], "supercell_matrix": [[-1, -2, -1], [1, -2, 1], [-2, 1, 1]], "nearest_image_Å": 12.5, "means_over_directions_in_r²SCAN": {"optical_permittivity": 4.86, "static_permittivity": 20.1, "mean_longitudinal_optical_phonon_meV": 87}, "masses_of_one_band_and_valley_in_HSE06": {"electron": {"density_of_states": 3.1, "harmonic_mean": 1.4}, "hole": {"density_of_states": 3.3, "harmonic_mean": 2.6}}}, "notes_on_the_results": {"notes_with_values_in_HSE06_unless_they_name_another_method": ["The search for starts, in HSE06 or r²SCAN, met a state well under its own lowest Y_Zr(+1), at this charge or another, in which the host had rearranged further or another defect had formed. That state wasn't taken as a start.", "This Y_Zr(0) lies 0.10 eV above the lowest that was found at that charge, and so is metastable. The level between the two charges' lowest states is at 0.34 eV from the valence band's edge.", "The search for starts, in HSE06 or r²SCAN, met a state well under its own lowest Y_Zr(0), at this charge or another, in which the host had rearranged further or another defect had formed. That state wasn't taken as a start.", "In DD-r²SCAN and HISS an atom ended over 0.25 Å from its start, so the values are for another structure than HSE06's.", "In DD-r²SCAN the carrier changes its orbital on the defect between the minima. The curves keep to one orbital, so barriers beyond that change are less sure.", "In HISS the two states didn't keep one localised orbital and their own minima along the line, so there are no curves.", "In r²SCAN a carrier spread over the cell on relaxing, so there are no values.", "With no defect, this host traps two holes in HSE06 as an O–O bond, and this level is little deeper than that, if at all. "]}, "run_times": ["HSE06 relaxation and search for lower electronic states in our DFT code, 4 runs (144 atoms): 31 to 48 s each on one H100.", "HSE06 in our DFT code: both charges' relaxations, the points of both curves, and the searches for lower electronic states (144 atoms): 236 s on one H100.", "HSE06 relaxation of the perfect supercell, and band edges in the primitive cell, in our DFT code (144 atoms): 16 s on one H200.", "HSE06 electron–phonon couplings with the band edges in our DFT code (144 atoms): 112 s on one H100.", "DD-r²SCAN in our DFT code: both charges' relaxations, the points of both curves, and the searches for lower electronic states (144 atoms): 398 s on one H100.", "DD-r²SCAN relaxation of the perfect supercell, and band edges in the primitive cell, in our DFT code (144 atoms): 24 s on one H200.", "HISS in our DFT code: both charges' relaxations, the points of both curves, and the searches for lower electronic states (144 atoms): 391 s on one H100.", "HISS relaxation of the perfect supercell, and band edges in the primitive cell, in our DFT code (144 atoms): 33 s on one H200.", "r²SCAN in our DFT code: both charges' relaxations, the points of both curves, and the searches for lower electronic states (144 atoms): 1,484 s on 32 vCPUs (AMD EPYC 9755).", "r²SCAN relaxation of the perfect supercell, and band edges in the primitive cell, in our DFT code (144 atoms): 12 s on 32 vCPUs (AMD EPYC)."]}